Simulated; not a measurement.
{"formula": "TiO2", "space_group": "I4_1/amd", "property": "the electronic and static permittivities, Born charges and optical vibrations at Γ", "method": {"name": "the dielectric response, starting from the crystal as relaxed in revPBE", "program": "our DFT code", "run_in": "revPBE", "as_run": ["Our DFT code calculated the response to a field and the vibrations at Γ by perturbation theory in revPBE, for the relaxed crystal."], "by_quantity": ["birefringence: revPBE, of the electrons alone, at long wavelengths; in size", "refractive index: revPBE, of the electrons alone, at long wavelengths"], "in_general": "Perturbation theory gives the electronic permittivity and, except in most magnets, the Born charges. Where it can't take the ground state's functional, another stands in. Harmonic vibrations give the ions' part. Against measurements, r²SCAN's electronic permittivity was typically 5% off (HSE06's 2%), at worst 31% high or 66% low, and the top frequency 3%. Across 120 crystals, r²SCAN's static permittivity was typically 4% off below 20, and 21% above. Our DFT code gives the electrons' response and force constants. A repeat uses VASP. Our own scripts take slopes where runs give only forces or Berry phases, impose symmetry and sum rules, find the modes, and apply Gonze and Lee's formulas."}, "notes": ["Our DFT code calculated the response to a field and the vibrations at Γ by perturbation theory in revPBE, for the relaxed crystal."], "values": {"electronic_permittivity": 6.66, "static_permittivity": 79.3, "refractive_index": 2.58, "birefringence": 0.101, "lowest_optical_vibration_at_Γ_in_cm⁻¹": 91, "highest_vibration_at_Γ_without_the_longitudinal_shift_in_cm⁻¹": 585, "highest_vibration_at_Γ_with_the_longitudinal_shift_in_cm⁻¹": 798}, "structure": {"origin_choice": 2, "cell": {"a": 3.817, "c": 9.775}, "sites": [["Ti", "4a", 0, 0.75, 0.125], ["O", "8e", 0, 0.25, 0.0809]], "relaxed_in": "revPBE", "starting_structure": "a measured one from the Crystallography Open Database"}, "notes_on_the_results": {"notes": ["Electronic permittivity ε∞, with the ions held: 6.83 in the plane of a and b and 6.31 along c, with a mean of 6.66. Well below the gap and above the vibrations, the mean gives a refractive index of 2.580, and the birefringence is 0.101, with the lower index for a field along c.", "Born charges in e, as means over directions: Ti +6.29, O −3.15 (principal values −5.46, −2.88 and −1.10).", "Static permittivity, with the ions free and the cell held: 101 in the plane of a and b and 35.5 along c, with a mean of 79.3. Of the 72.7 that the ions add to the mean, 58.9 comes from the vibration at 185 cm⁻¹ (kinetic energy 60% O and 40% Ti) and 9.71 from that at 287 cm⁻¹ (60% O and 40% Ti). The polar vibrations' mean frequency, weighted by what each adds and taken over inverse squares, is 198 cm⁻¹.", "Optical vibrations at Γ, without the longitudinal shift, in cm⁻¹: 91 (×2), 178 (×2), 185* (×2), 287*, 350, 381* (×2), 471, 486, 513, 585 (×2). Those marked * are infrared-active. The lowest one's kinetic energy is 100% Ti, and the highest one's 100% O. With the field that a long polar wave brings, the highest frequency in any direction is 798 cm⁻¹, and that vibration's kinetic energy is 71% O and 29% Ti."]}, "run_times": {"this_calculation": ["Our DFT code, revPBE DFPT Γ-point phonons, permittivity and Born charges with their ground state (6 atoms, 200 k-points, further k-points of its own for the field's response): 12 s on 4 vCPUs (AMD EPYC).", "Our DFT code, revPBE DFPT Γ-point phonons with their ground state (6 atoms, 864 k-points): 8 s on 16 vCPUs (AMD EPYC).", "Together these used 2.9 vCPU-minutes."]}}